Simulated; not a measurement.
{"property": "core-level binding energies and their shifts (XPS)", "molecule": "PCl3", "molecule_name": "phosphorus trichloride", "structure_from": "One conformer of a single free molecule, which r²SCAN+rVV10 in our DFT code relaxed from the learned potential OrbMol's. Some such vapours are largely dimers, and some of these compounds may never have been made.", "series": ["Core levels of compounds of P, as free molecules, changing the ligands", "Core levels of the compounds MCl3, as free molecules, changing the central atom M"], "definition": "A binding energy is the energy that takes one electron out of that atom's core shell, with the other electrons relaxed and the nuclei held, as in the main line of an X-ray photoelectron spectrum (XPS). It counts from the vacuum level. A shift is this line less the other, so that a positive one is a higher binding energy. Its initial-state part is the change in the depth of the shell's Kohn–Sham level without a hole, and its final-state part is the rest, which is negative where the hole is better screened. Satellites, multiplets and vibrations are left out.", "method": "Plane-wave PAW DFT in VASP 6.6.1, in r²SCAN, HSE06, RPBE and PBEsol, all on that one structure, with a cutoff of 450 eV, real-space projectors, Gaussian smearing of 0.05 eV and a cube 14 Å wide, with the Coulomb kernel cut off. The PAW files are P_GW and Cl_GW. Each energy is the difference of two self-consistent total energies, with and without the hole (ΔSCF). The hole is spherical and has no spin, and the rest of the core is frozen. The runs have no spin. The electron leaves the molecule. With a hole the bands' fillings are held, with few or no empty bands, so VASP's warnings of too few bands and of their order are expected. The energy is minimised until a step gains under 3 meV, or for at most 40 steps (twice, if those still gain over 30), in PBEsol from the ground state's orbitals, and then in each other functional from the last one's. That aims at the state which grows out of the ground state, though where the hole pulls an empty level down, electrons can drift into it. Charges are Bader's, from critic2, and count the hole's own. They're only a rough guide to a shift, since a hole makes its atom's basin swell, and the border between two atoms of one element moves easily.", "scale": "The calculation gives only differences, so each functional is made to match one measured line of each element, which no shift depends on: P 2p3/2 at 137.04 eV in PH3 gas (our estimate from the 136.87 eV of Perry et al., 1974, on a later calibration); Cl 2p3/2 at 207.39 eV in HCl gas (as given by Beach, 1985).", "known_errors": "Our lab check was on free molecules. r²SCAN missed 90 measured shifts between two gases or two atoms of one by 0.14 eV on average, or 7% of their mean size (HSE06 by 0.16 eV, RPBE by 0.21 eV and PBEsol by 0.17 eV), and by 0.8 at most, and had the right sign in 86 of the 86 of 0.2 eV or more. That met our own marks. On the molecules by which we chose the PAW files, r²SCAN's shifts differed on average from those of all-electron PySCF, whose whole core relaxes, by 0.25 eV for P (7%; 6 molecules; 0.10 eV in the final-state part alone) and 0.09 eV for Cl (3%; 7 molecules; 0.03 eV in the final-state part alone). A line also depends on its structure: bonds 0.02 Å shorter moved one molecule's Hf 4f by 0.22 eV.", "second_code": "PySCF repeated the shifts on the same structures, also with a spherical hole that has no spin, but always in the line's own shell, and with the whole core relaxed. Its r²SCAN has all electrons, scalar relativity (X2C), and Dyall's triple-zeta basis, with its core functions on the hole's atom. That missed 84 of our check's measured shifts by 0.14 eV on average, or 7%, where VASP's r²SCAN missed them by 0.13. Its CCSD(T) correlates the valence of a Hartree–Fock state, in which our own script holds the hole as a fixed potential. It has no relativity, and def2-TZVP, which is uncontracted on the hole's atom. That missed 59 of our check's measured shifts by 0.07 eV on average, or 3%, where VASP's r²SCAN missed them by 0.10.", "lines": [{"line": "P 2p3/2", "atom": "P1", "which_is": "P bonded to 3 Cl", "atoms_like_it_with_itself": 1, "bond_lengths_ang": {"Cl": [2.06, 2.06, 2.06]}, "binding_energy_eV": {"r²SCAN": 139.86, "HSE06": 139.99, "RPBE": 139.63, "PBEsol": 139.73}, "shifts": [{"from": "free PH3's P bonded to 3 H", "eV": {"r²SCAN": 2.82, "HSE06": 2.95, "RPBE": 2.59, "PBEsol": 2.69}, "initial-state_part_in_r²SCAN_eV": 3.5, "final-state_part_in_r²SCAN_eV": -0.68}], "that_shift_in_PySCF": {"eV": {"r²SCAN": 2.66, "CCSD(T)": 2.72}}, "in_r²SCAN": {"bader_charge_without_and_with_the_hole_e": [1.6, 1.0]}}, {"line": "Cl 2p3/2", "atom": "Cl2", "which_is": "Cl bonded to P", "atoms_like_it_with_itself": 3, "bond_lengths_ang": {"P": [2.06]}, "binding_energy_eV": {"r²SCAN": 206.39, "HSE06": 206.4, "RPBE": 206.29, "PBEsol": 206.38}, "shifts": [{"from": "free HCl's Cl bonded to H", "eV": {"r²SCAN": -1.0, "HSE06": -0.99, "RPBE": -1.09, "PBEsol": -1.01}, "initial-state_part_in_r²SCAN_eV": 0.46, "final-state_part_in_r²SCAN_eV": -1.46}], "that_shift_in_PySCF": {"eV": {"r²SCAN": -0.97, "CCSD(T)": -0.92}}, "in_r²SCAN": {"bader_charge_without_and_with_the_hole_e": [-0.53, 0.12]}}], "agreement_of_the_functionals": {"shifts_whose_sign_they_agree_on": 2, "shifts_whose_sign_they_disagree_on": 0, "their_mean_span": "0.23 eV, or 12% of the shifts' mean size"}, "structure": {"about": "In Å. The atoms with lines are numbered.", "atoms": ["P1 0.00 0.00 0.00", "Cl2 1.66 0.05 -1.21", "Cl -1.42 -0.66 -1.33", "Cl -0.47 2.00 0.09"]}, "run_times": ["a molecule's ground state and core hole in PySCF, in r²SCAN, 2 runs (4 atoms): 30 to 41 s each on 16 vCPUs (AMD EPYC).", "a molecule's ground state and core hole in PySCF, in CCSD(T), 2 runs (4 atoms): 73 to 121 s each on 16 vCPUs (AMD EPYC)."]}